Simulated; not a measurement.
{"formula": "Sc4Co4Ge7", "space_group": "I4/mmm", "property": "magnetic ground state among collinear orders", "method": {"name": "r²SCAN", "program": "dft", "known_error": "On metals of V to Ni other than oxides and halides in our tests, it told rightly whether a magnet has a net moment or is an antiferromagnet in 82 of 96, made strong magnets' net moments 14% too large on average, and gave moments to 13 of 22 that have no magnetic order. Its competing phases and elements may have used one too. Put on one zero, their energies agreed within 0.13 meV per atom in nine of ten, but about one magnetic run in fifty ended in another state."}, "notes": ["The moments are spins alone, and a site's is that within a sphere whose radius is about 0.4 of its atom's shortest bond."], "caution": "Some of these results are doubtful; see the notes after them.", "structure": {"cell": {"a": 13.186, "c": 5.206}, "sites": [["Sc", "8h", 0.3597, 0.3597, 0], ["Sc", "8i", 0.1961, 0, 0], ["Co", "16k", 0.1479, 0.6479, 0.25], ["Ge", "4e", 0, 0, 0.25], ["Ge", "8h", 0.2064, 0.2064, 0], ["Ge", "8i", 0.4065, 0, 0], ["Ge", "8j", 0.2096, 0.5, 0]], "relaxed_in": "r²SCAN", "starting_structure": "a calculated one from the Materials Project"}, "values": {"magnetic_order": "antiferromagnetic", "kind_of_order_is_decided_in_this_method": true, "net_moment_μB_per_formula_unit": 0.0, "site_moments_μB": {"Co": [0.77, -0.77]}, "list_of_orders": [{"order": "the ground state's order (spins opposed in all of the Co–Co pairs at 2.60 Å, all at 3.81 Å and all at 3.89 Å)", "energy_meV_per_magnetic_atom": -8.7}, {"order": "spins opposed in all of the Co–Co pairs at 2.60 Å, none at 3.81 Å and all at 3.89 Å (0.6 μB on Co)", "energy_meV_per_magnetic_atom": -8.0}, {"order": "spins opposed in all of the Co–Co pairs at 2.60 Å, all at 3.81 Å and half at 3.89 Å (0.4 μB on Co)", "energy_meV_per_magnetic_atom": -1.0}, {"order": "no moments", "energy_meV_per_magnetic_atom": 0}]}, "ground_state": {"method": "r²SCAN", "program": "dft", "energy_above_hull_meV_per_atom": 0}, "notes_on_the_results": {"notes": ["By their coarse meshes of k-points, the list's energies can be several meV off.", "Spins are opposed in all of the Co–Co pairs at 2.60 Å. DFT often gives a metal weak moments that the real one lacks, so this one's may not be real.", "This is the lowest state found from 30 collinear starts. The list's distances and energies, per Co, are from rougher runs with fewer k-points, on the structure relaxed from parallel spins. With the two compared states relaxed and with the full k-points, this state lies 10.0 meV per Co below the state without moments."]}}